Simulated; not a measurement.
{"title": "SiHCl₃(g) + H* → SiHCl₂* + HCl(g), at a surface Ge atom on H-covered Ge(111)", "sort": "exchange with a surface group", "process": "epitaxy on Ge from the vapour, or its doping, pretreatment or contamination", "equation": "SiHCl₃(g) + H* → SiHCl₂* + HCl(g)", "surface": "H-covered Ge(111): unreconstructed. Each dangling bond bears H. The site is a surface Ge atom. In the equation, * marks a group on the surface.", "molecules": ["trichlorosilane"], "series": [{"series": "exchange with a surface group, as the reaction changes (crystal: Ge; face: (111); cover of the other sites: H; at a surface Ge atom)", "what_changes": "the reaction", "here": "SiHCl₃(g) + H* → SiHCl₂* + HCl(g)"}, {"series": "exchange with a surface group, as the crystal changes (reaction: SiHCl₃(g) + H* → SiHCl₂* + HCl(g); face: (111); cover of the other sites: H)", "what_changes": "the crystal", "here": "Ge, at a surface Ge atom"}, {"series": "exchange with a surface group, as the face changes (reaction: SiHCl₃(g) + H* → SiHCl₂* + HCl(g); crystal: Ge; cover of the other sites: H; at a surface Ge atom)", "what_changes": "the face", "here": "(111)"}], "method": {"slab": "The slab has 8 atomic layers, and was built at the bulk's r²SCAN+rVV10 lattice constants. Its lowest two layers are held, as is the underside's ending of H. The top's reconstruction and cover were chosen, and weren't tested against others. For this record DFT relaxed all but the 27 held atoms of the slab's 90 (Ge₇₂H₁₈), in a periodic cell of 12.00 by 12.00 Å at 120° (1.25 nm²) that is 32.5 Å high.", "dft": "Plane-wave PAW DFT in our DFT code, with a cutoff of 510 eV (around which the plane waves fade out), a 2×2 mesh of k-points shifted from Γ by 0.5 and 0.5 of a step, Gaussian smearing of 0.02 eV and a dipole correction. Each gas is one molecule in a box, at the same cutoff. Structures were converged on r²SCAN+rVV10's own forces, to 0.03 eV/Å unless a doubt says otherwise, by our optimiser, in which a learned potential only chooses the next point. Each energy is then a single point with a search for lower electronic states, magnetic ones included. The values in HSE06-D3(BJ), rev-vdW-DF2, RPBE and ωB97M-V are such single points on r²SCAN+rVV10's structures, and not those methods' own minima or saddles. RPBE has no dispersion term, so can put a state that dispersion binds, as it does a large adsorbed molecule, far too high. The values on a finer k-mesh are single points on the same structures. VASP 6.6.1 repeated r²SCAN+rVV10's single points, with its own PAW datasets and a cutoff of 600 eV.", "search": "Paths were searched with the potential PET-MAD (PET-MAD-S 1.6, learned from r²SCAN without spin), with D3(BJ) added. From 2 choices of reacting atoms it relaxed 106 poses with the bonds half made, tried to climb from 16 of them to saddles, and drove the bonds from 10 other starts, and found 12 paths, repeats included. The choices were of these sorts: the two bonds swap partners; the molecule's Si atom gives one of its own H atoms to the leaving group, and takes the surface's. 2 of the lowest paths were then tried in DFT. The record gives one that runs downhill from the gas if there is one, and otherwise the lowest, preferring those without side reactions. Each saddle has a negative curvature in DFT, and was followed down on both sides. A lower path, or another reaction altogether, may exist. Any barrier between the gas and the path's start wasn't searched for in DFT.", "clusters": "A value “on a cluster” is the slab's in ωB97M-V, plus the named method's less ωB97M-V's on H11Cl3Ge4Si, which is cut from each structure around the reacting atoms, with H on its 9 cut bonds. A gas is its own cluster. Those runs are our DFT code's, all-electron and scalar-relativistic, with the functionals in x2c-TZVPPall with added diffuse functions, and with no counterpoise correction. CCSD(T) is on restricted Hartree–Fock orbitals, with a frozen core and frozen natural orbitals, in x2c-TZVPPall, and MP2 adds the step to x2c-QZVPPall with diffuse functions, without extrapolating. Whatever the cluster leaves out, such as most of a molecule's binding by dispersion, stays the hybrid's. As a test of the cut, the change from r²SCAN+rVV10 to ωB97M-V in the barrier differs by 0.04 eV between cluster and slab, or 2% of that value.", "zero_point_terms": "They are harmonic, from the vibrations of 10 atoms at and around the reacting bonds, with all the others held. Each is for r²SCAN+rVV10's own states, and needn't suit a method whose value is between others.", "warnings": "The optimiser's points go through the program's interface for dynamics, which can warn of a trajectory's energy whenever the search jumps to an unrelated structure. A real change of electronic state at a given structure shows against its single point, and is then listed as a doubt."}, "known_errors": ["This sort of step hasn't been checked against measurements. Where 17 of our saddles' energies from the gas were set against experiments, mostly for small molecules on silicon and metals, r²SCAN+rVV10 was off by 0.38 eV on average (70% of their mean size), and too low in 16. On the same structures the error was 0.30 eV (55%) in rev-vdW-DF2, 0.28 eV (51%) in RPBE.", "In 94 random steps of this kind, a second search with two to four times the tries found a path more than 0.1 eV lower, or one with no barrier, in 6, where barriers averaged 1.0 eV. Six slower ones hadn't ended, and neither search can find a mechanism that wasn't among its routes.", "On our structures, mostly of non-metals, VASP's single points repeated 133 of r²SCAN+rVV10's barriers to 0.008 eV on average (1% of their mean size), and 159 reaction energies to 0.012 eV (1%). A finer k-mesh moved such values by under 0.01 eV on average (under 1%), and by 0.17 eV at most.", "Energies are electronic ones, extrapolated to no smearing, with no zero-point, thermal or entropy terms and no spin–orbit coupling. They hold for this slab and coverage, and the slab's size wasn't varied for this case."], "reacting_bonds": {"site_and_mechanism": "the two bonds swap partners", "bonds_to_form": ["Si91–Ge5", "Cl92–H89"], "bonds_to_break": ["Si91–Cl92", "Ge5–H89"]}, "outcome": "One saddle was found on the path.", "values": [{"quantity": "barrier", "definition": "The energy of the saddle less that of the path's start.", "eV": {"r²SCAN+rVV10": 1.98, "CCSD(T) on a cluster": 2.28, "HSE06-D3(BJ)": 1.95, "rev-vdW-DF2": 1.86, "RPBE": 2.29, "ωB97M-V": 2.27, "r²SCAN+rVV10 on a finer k-mesh": 1.98, "r²SCAN+rVV10 in VASP": 1.98}, "agreement": "The slab's 4 methods with dispersion span 0.41 eV, or 21% of r²SCAN+rVV10's value.", "zero_point_term_to_add_eV": {"r²SCAN+rVV10": -0.07}}, {"quantity": "saddle's energy from the gas", "definition": "The energy of the saddle less that of the reactants apart. It's negative where the saddle lies below the gas's level.", "eV": {"r²SCAN+rVV10": 1.74, "CCSD(T) on a cluster": 1.97, "HSE06-D3(BJ)": 1.55, "rev-vdW-DF2": 1.62, "RPBE": 2.48, "ωB97M-V": 1.96, "r²SCAN+rVV10 on a finer k-mesh": 1.73, "r²SCAN+rVV10 in VASP": 1.72}, "agreement": "The slab's 4 methods with dispersion agree on the sign, and span 0.41 eV, or 24% of r²SCAN+rVV10's value. RPBE, without dispersion, has the same sign as r²SCAN+rVV10.", "zero_point_term_to_add_eV": {"r²SCAN+rVV10": -0.06}}, {"quantity": "reverse barrier", "definition": "The energy of the saddle less that of the path's end.", "eV": {"r²SCAN+rVV10": 1.46, "CCSD(T) on a cluster": 1.81, "HSE06-D3(BJ)": 1.59, "rev-vdW-DF2": 1.41, "RPBE": 1.62, "ωB97M-V": 1.75, "r²SCAN+rVV10 on a finer k-mesh": 1.46, "r²SCAN+rVV10 in VASP": 1.47}, "agreement": "The slab's 4 methods with dispersion span 0.34 eV, or 23% of r²SCAN+rVV10's value.", "zero_point_term_to_add_eV": {"r²SCAN+rVV10": -0.03}}, {"quantity": "largest rise", "definition": "Each method's own largest rise from one state to a later one, between the reactants and the products, among the states that it calculated. In r²SCAN+rVV10 it's from the path's start to the saddle.", "eV": {"r²SCAN+rVV10": 1.98, "CCSD(T) on a cluster": 2.28, "HSE06-D3(BJ)": 1.95, "rev-vdW-DF2": 1.86, "RPBE": 2.48, "ωB97M-V": 2.27, "r²SCAN+rVV10 on a finer k-mesh": 1.98, "r²SCAN+rVV10 in VASP": 1.98}, "agreement": "The slab's 4 methods with dispersion span 0.41 eV, or 21% of r²SCAN+rVV10's value.", "zero_point_term_to_add_eV": {"r²SCAN+rVV10": -0.07}}, {"quantity": "adsorption energy", "definition": "The energy of the path's start less that of the reactants apart. It's negative where the gas binds, before it reacts. Only places near the reacting sites were searched.", "eV": {"r²SCAN+rVV10": -0.24, "CCSD(T) on a cluster": -0.31, "HSE06-D3(BJ)": -0.4, "rev-vdW-DF2": -0.23, "RPBE": 0.2, "ωB97M-V": -0.31, "r²SCAN+rVV10 on a finer k-mesh": -0.25, "r²SCAN+rVV10 in VASP": -0.26}, "agreement": "The slab's 4 methods with dispersion agree on the sign, and span 0.17 eV, or 71% of r²SCAN+rVV10's value. RPBE, without dispersion, has the opposite sign to r²SCAN+rVV10.", "zero_point_term_to_add_eV": {"r²SCAN+rVV10": 0.01}}, {"quantity": "reaction energy", "definition": "The energy of the products apart less that of the reactants apart. It's negative where the step releases energy. The surface after was relaxed from this path's end, and may not be in its lowest form.", "eV": {"r²SCAN+rVV10": 0.48, "CCSD(T) on a cluster": 0.37, "HSE06-D3(BJ)": 0.2, "rev-vdW-DF2": 0.4, "RPBE": 0.8, "ωB97M-V": 0.42, "r²SCAN+rVV10 on a finer k-mesh": 0.48, "r²SCAN+rVV10 in VASP": 0.46}, "agreement": "The slab's 4 methods with dispersion agree on the sign, and span 0.28 eV, or 58% of r²SCAN+rVV10's value. RPBE, without dispersion, has the same sign as r²SCAN+rVV10.", "zero_point_term_to_add_eV": {"r²SCAN+rVV10": -0.05}}, {"quantity": "reaction energy before anything leaves", "definition": "The energy of the path's end less that of the reactants apart.", "eV": {"r²SCAN+rVV10": 0.28, "CCSD(T) on a cluster": 0.16, "HSE06-D3(BJ)": -0.04, "rev-vdW-DF2": 0.21, "RPBE": 0.86, "ωB97M-V": 0.21, "r²SCAN+rVV10 on a finer k-mesh": 0.28, "r²SCAN+rVV10 in VASP": 0.25}, "agreement": "The slab's 4 methods with dispersion disagree on the sign, and span 0.32 eV, or 114% of r²SCAN+rVV10's value. RPBE, without dispersion, has the same sign as r²SCAN+rVV10.", "zero_point_term_to_add_eV": {"r²SCAN+rVV10": -0.03}}, {"quantity": "desorption energy of what leaves", "definition": "The energy of the products apart less that of the path's end. It includes the surface's relaxation afterwards, and no barrier to it was searched for.", "eV": {"r²SCAN+rVV10": 0.2, "CCSD(T) on a cluster": 0.21, "HSE06-D3(BJ)": 0.24, "rev-vdW-DF2": 0.19, "RPBE": -0.06, "ωB97M-V": 0.22, "r²SCAN+rVV10 on a finer k-mesh": 0.2, "r²SCAN+rVV10 in VASP": 0.21}, "agreement": "The slab's 4 methods with dispersion agree on the sign, and span 0.05 eV, or 25% of r²SCAN+rVV10's value. RPBE, without dispersion, has the opposite sign to r²SCAN+rVV10.", "zero_point_term_to_add_eV": {"r²SCAN+rVV10": -0.02}}], "rate_constants": {"about": "log₁₀ of rates in s⁻¹ over one saddle at one site, by harmonic transition-state theory. Each takes its method's energies, and r²SCAN+rVV10's quantum vibrations of the atoms that the zero-point terms cover, with those under 50 cm⁻¹ raised to that. The spread is that of the methods with dispersion. It isn't the whole error, since tunnelling, other paths, anharmonic motion and the other atoms' entropy are left out. None is given where a barrier is too low for the theory, or from a molecule that the method binds by under 3kT. They haven't been checked against measurements, and aren't rates of growth or etching.", "tables": [{"of": "From the gas over the saddle. It's for a free site and an ideal gas at 1 Torr, and holds while adsorbed molecules mostly desorb again. None is given where they would mostly fill the site.", "rates": [{"celsius": 300, "log10_per_second": {"r²SCAN+rVV10": -13.6, "CCSD(T) on a cluster": -15.6, "HSE06-D3(BJ)": -12.0, "rev-vdW-DF2": -12.6, "RPBE": -20.1, "ωB97M-V": -15.5}, "spread_in_decades": 3.6}, {"celsius": 400, "log10_per_second": {"r²SCAN+rVV10": -11.2, "CCSD(T) on a cluster": -13.0, "HSE06-D3(BJ)": -9.9, "rev-vdW-DF2": -10.4, "RPBE": -16.8, "ωB97M-V": -12.9}, "spread_in_decades": 3.1}, {"celsius": 500, "log10_per_second": {"r²SCAN+rVV10": -9.5, "CCSD(T) on a cluster": -11.0, "HSE06-D3(BJ)": -8.3, "rev-vdW-DF2": -8.7, "RPBE": -14.3, "ωB97M-V": -10.9}, "spread_in_decades": 2.7}]}, {"of": "From the path's start over the saddle. The molecule can desorb instead, so this doesn't rank gases by how readily they react.", "rates": [{"celsius": 300, "log10_per_second": {"r²SCAN+rVV10": -4.3, "CCSD(T) on a cluster": -6.9, "HSE06-D3(BJ)": -4.0, "rev-vdW-DF2": -3.2, "RPBE": null, "ωB97M-V": -6.8}, "spread_in_decades": 3.7}, {"celsius": 400, "log10_per_second": {"r²SCAN+rVV10": -1.8, "CCSD(T) on a cluster": -4.0, "HSE06-D3(BJ)": -1.5, "rev-vdW-DF2": -0.8, "RPBE": null, "ωB97M-V": -3.9}, "spread_in_decades": 3.2}, {"celsius": 500, "log10_per_second": {"r²SCAN+rVV10": 0.1, "CCSD(T) on a cluster": -1.8, "HSE06-D3(BJ)": 0.3, "rev-vdW-DF2": 0.9, "RPBE": null, "ωB97M-V": -1.8}, "spread_in_decades": 2.7}]}, {"of": "Backwards from the path's end over the saddle. The molecule can desorb instead, so this doesn't rank gases by how readily they react.", "rates": [{"celsius": 300, "log10_per_second": {"r²SCAN+rVV10": -1.6, "CCSD(T) on a cluster": -4.7, "HSE06-D3(BJ)": -2.7, "rev-vdW-DF2": -1.2, "RPBE": null, "ωB97M-V": -4.1}, "spread_in_decades": 3.5}, {"celsius": 400, "log10_per_second": {"r²SCAN+rVV10": 0.3, "CCSD(T) on a cluster": -2.4, "HSE06-D3(BJ)": -0.7, "rev-vdW-DF2": null, "RPBE": null, "ωB97M-V": -1.9}}, {"celsius": 500, "log10_per_second": {"r²SCAN+rVV10": null, "CCSD(T) on a cluster": null, "HSE06-D3(BJ)": 0.7, "rev-vdW-DF2": null, "RPBE": null, "ωB97M-V": null}}]}]}, "states": {"about": "All of these are r²SCAN+rVV10's, unless a key names another method. An atom's number is its place in the cell, and a bonded neighbour is any atom within about 1.3 times the sum of the covalent radii, which at a saddle can be a mere contact. Energies count from the surface before the step, with any arriving gas far away. An imaginary wavenumber is from DFT's curvature along a direction that the optimiser's model gave, so its size is a lower limit. Stiff vibrations are the harmonic ones above 1300 cm⁻¹, of the atoms around the reacting bonds alone. Bader's charges are left out where their basins were doubtful, and on a slab with covalent bonds between like atoms, where their signs can mislead. Löwdin's are on another scale, and are too positive by the electrons that their orbitals miss, as their mean shows. A slab's gap and edges are those of the whole thin slab at its k-points, surface states and underside included, so they aren't the material's own. Those points omit Γ, so they can overstate even the slab's gap, and serve only to compare states. Where a molecule has no bound empty level, its LUMO is a state of its box. The dipole is the whole cell's, and is positive where its positive end is on top.", "in_order": [{"state": "the surface before the step", "is": "a minimum", "lengths_Å": {"Ge5–H89": 1.54}, "stiff_vibrations_per_cm": [2036], "bonded_neighbours_Å": {"Ge5": "H89 1.54, Ge18 2.44, Ge14 2.44, Ge17 2.44", "H89": "Ge5 1.54"}, "loewdin_charges_e": {"Ge5": 0.1, "H89": -0.02, "mean of all atoms": 0.03}, "gap_eV": {"r²SCAN+rVV10": 1.32, "HSE06-D3(BJ)": 1.65}, "band_edges_from_the_vacuum_eV": {"r²SCAN+rVV10": {"highest_filled": -4.62, "lowest_empty": -3.3}, "HSE06-D3(BJ)": {"highest_filled": -4.78, "lowest_empty": -3.13}}, "dipole_e_Å": 0.01}, {"state": "the arriving gas", "is": "a molecule of SiHCl₃", "lengths_Å": {"Si91–Cl92": 2.03}, "stiff_vibrations_per_cm": [2303], "bonded_neighbours_Å": {"Si91": "H95 1.47, Cl94 2.03, Cl92 2.03, Cl93 2.03", "Cl92": "Si91 2.03"}, "loewdin_charges_e": {"Si91": 1.09, "Cl92": -0.22, "mean of all atoms": 0.07}, "homo_lumo_gap_eV": {"r²SCAN+rVV10": 7.45, "HSE06-D3(BJ)": 8.21}}, {"state": "the path's start", "is": "a minimum", "energy_eV": -0.24, "lengths_Å": {"Si91–Ge5": 4.29, "Cl92–H89": 3.3, "Si91–Cl92": 2.03, "Ge5–H89": 1.54}, "stiff_vibrations_per_cm": [2038, 2321], "bonded_neighbours_Å": {"Ge5": "H89 1.54, Ge14 2.44, Ge17 2.44, Ge18 2.44", "H89": "Ge5 1.54", "Si91": "H95 1.46, Cl93 2.03, Cl94 2.03, Cl92 2.03", "Cl92": "Si91 2.03"}, "loewdin_charges_e": {"Ge5": 0.1, "H89": -0.04, "Si91": 1.07, "Cl92": -0.22, "mean of all atoms": 0.03}, "gap_eV": {"r²SCAN+rVV10": 1.32, "HSE06-D3(BJ)": 1.65}, "dipole_e_Å": -0.13}, {"state": "the saddle", "is": "a saddle", "energy_eV": 1.74, "lengths_Å": {"Si91–Ge5": 2.71, "Cl92–H89": 1.81, "Si91–Cl92": 2.73, "Ge5–H89": 1.84}, "angles_deg": {"Cl92–Si91–Ge5": 82, "H89–Ge5–Si91": 37, "Si91–Cl92–H89": 36, "Ge5–H89–Cl92": 155}, "imaginary_wavenumber_per_cm": 579, "stiff_vibrations_per_cm": [1415, 2188], "bonded_neighbours_Å": {"Ge5": "H89 1.84, Ge18 2.44, Ge14 2.45, Ge17 2.45, Si91 2.71", "H89": "Si91 1.65, Ge5 1.84", "Si91": "H95 1.48, H89 1.65, Cl93 2.03, Cl94 2.03, Ge5 2.71", "Cl92": "none"}, "loewdin_charges_e": {"Ge5": 0.1, "H89": 0.07, "Si91": 0.96, "Cl92": -0.47, "mean of all atoms": 0.03}, "gap_eV": {"r²SCAN+rVV10": 1.31, "HSE06-D3(BJ)": 1.64}, "dipole_e_Å": -0.51}, {"state": "the path's end", "is": "a minimum", "energy_eV": 0.28, "lengths_Å": {"Si91–Ge5": 2.37, "Cl92–H89": 1.28, "Si91–Cl92": 4.7, "Ge5–H89": 4.77}, "stiff_vibrations_per_cm": [2223, 2900], "bonded_neighbours_Å": {"Ge5": "Si91 2.37, Ge14 2.45, Ge18 2.45, Ge17 2.45", "H89": "Cl92 1.28", "Si91": "H95 1.48, Cl94 2.06, Cl93 2.06, Ge5 2.37", "Cl92": "H89 1.28"}, "loewdin_charges_e": {"Ge5": -0.05, "H89": 0.26, "Si91": 0.8, "Cl92": -0.19, "mean of all atoms": 0.03}, "gap_eV": {"r²SCAN+rVV10": 1.32, "HSE06-D3(BJ)": 1.65}, "dipole_e_Å": -0.19}, {"state": "the surface after the step", "is": "a minimum", "lengths_Å": {"Si91–Ge5": 2.37}, "stiff_vibrations_per_cm": [2222], "bonded_neighbours_Å": {"Ge5": "Si91 2.37, Ge18 2.45, Ge14 2.45, Ge17 2.45", "Si91": "H95 1.48, Cl93 2.06, Cl94 2.06, Ge5 2.37"}, "loewdin_charges_e": {"Ge5": -0.05, "Si91": 0.81, "mean of all atoms": 0.03}, "gap_eV": {"r²SCAN+rVV10": 1.32, "HSE06-D3(BJ)": 1.65}, "band_edges_from_the_vacuum_eV": {"r²SCAN+rVV10": {"highest_filled": -4.84, "lowest_empty": -3.52}, "HSE06-D3(BJ)": {"highest_filled": -5.03, "lowest_empty": -3.37}}, "dipole_e_Å": -0.14}, {"state": "the leaving gas", "is": "a molecule of HCl", "lengths_Å": {"Cl92–H89": 1.28}, "stiff_vibrations_per_cm": [2970], "bonded_neighbours_Å": {"H89": "Cl92 1.28", "Cl92": "H89 1.28"}, "loewdin_charges_e": {"H89": 0.28, "Cl92": -0.19, "mean of all atoms": 0.05}, "homo_lumo_gap_eV": {"r²SCAN+rVV10": 7.77, "HSE06-D3(BJ)": 8.29}}]}, "structures": {"about": "Positions in Å of the reacting groups and the atoms that hold them, with the vacuum along +z. The slab is periodic in its plane, so two bonded atoms may be printed a cell apart. The minima and saddles are r²SCAN+rVV10's.", "the path's start": "Ge5 2.00 5.77 18.10; Ge14 2.01 3.47 17.31; Ge17 0.01 6.94 17.32; Ge18 4.01 6.93 17.35; H89 1.96 5.72 19.64; Si91 3.66 7.02 21.84; Cl92 1.95 8.13 21.90; Cl93 5.11 7.96 22.92; Cl94 3.31 5.18 22.62; H95 4.11 6.89 20.46", "the saddle": "Ge5 2.01 5.77 17.98; Ge14 2.01 3.41 17.33; Ge17 -0.03 6.95 17.35; Ge18 4.06 6.95 17.33; H89 1.51 6.06 19.72; Si91 2.74 5.35 20.55; Cl92 0.42 6.69 21.02; Cl93 3.69 6.80 21.59; Cl94 1.95 3.79 21.59; H95 3.86 4.70 19.81", "the path's end": "Ge5 2.02 5.76 18.09; Ge14 2.01 3.44 17.32; Ge17 -0.01 6.93 17.35; Ge18 4.02 6.93 17.32; H89 -0.66 7.37 21.69; Si91 2.11 5.70 20.46; Cl92 -1.79 7.98 21.76; Cl93 2.11 7.61 21.24; Cl94 0.46 4.75 21.24; H95 3.31 5.02 21.01"}, "run_times": ["relaxations with the learned potential PET-MAD and D3(BJ) (90 atoms): 14 s on 8 vCPUs (Intel Xeon).", "search for the step's paths with the learned potential PET-MAD and D3(BJ) (95 atoms): 2,507 s on 16 vCPUs (AMD EPYC).", "r²SCAN+rVV10 relaxation in our DFT code, with the learned potential PET-MAD choosing the steps, 5 runs (90 to 95 atoms): 102 to 273 s each on 16 vCPUs (AMD EPYC, Intel Xeon, Intel Xeon 6975P-C).", "r²SCAN+rVV10 single point in our DFT code, with a search for lower electronic states, 8 runs (90 to 95 atoms): 162 to 523 s each on 16 vCPUs (AMD EPYC, Intel Xeon).", "r²SCAN+rVV10 relaxation of a molecule in our DFT code, with the learned potential PET-MAD choosing the steps, 2 runs (2 to 5 atoms): 11 to 15 s each on 8 vCPUs (AMD EPYC).", "r²SCAN+rVV10 single point of a molecule in our DFT code, with a search for lower electronic states, 4 runs (2 to 5 atoms): 13 to 27 s each on 8 vCPUs (AMD EPYC).", "r²SCAN+rVV10 search for saddles and their ends in our DFT code, with the learned potential PET-MAD choosing the steps (95 atoms): 1,960 s on 16 vCPUs (Intel Xeon 6975P-C).", "rev-vdW-DF2 single point of a molecule in our DFT code, with a search for lower electronic states, 2 runs (2 to 5 atoms): 12 to 42 s each on 8 vCPUs (AMD EPYC, Intel Xeon).", "RPBE single point of a molecule in our DFT code, with a search for lower electronic states, 2 runs (2 to 5 atoms): 6 to 7 s each on 8 vCPUs (AMD EPYC).", "HSE06-D3(BJ) single point of a molecule in our DFT code, with a search for lower electronic states, 2 runs (2 to 5 atoms): 11 to 16 s each on 8 vCPUs (AMD EPYC).", "ωB97M-V single point of a molecule in our DFT code, with a search for lower electronic states, 2 runs (2 to 5 atoms): 86 to 106 s each on 8 vCPUs (AMD EPYC, Intel Xeon).", "rev-vdW-DF2 single point in our DFT code, with a search for lower electronic states (90 atoms): 186 s on 16 vCPUs (Intel Xeon 6975P-C).", "RPBE single point in our DFT code, with a search for lower electronic states (90 atoms): 139 s on 16 vCPUs (Intel Xeon).", "HSE06-D3(BJ) single point in our DFT code, with a search for lower electronic states (90 atoms): 1,370 s on 16 vCPUs (Intel Xeon).", "a run of our DFT code that needed more memory, 2 runs (90 to 93 atoms): 1,564 to 2,350 s each on 16 vCPUs (AMD EPYC 9755, Intel Xeon).", "ωB97M-V single point in our DFT code, with a search for lower electronic states (90 atoms): 4,627 s on 32 vCPUs (Intel Xeon).", "r²SCAN+rVV10 single point in our DFT code, with a search for lower electronic states (90 atoms): 750 s on 32 vCPUs (Intel Xeon).", "rev-vdW-DF2 single points on 4 structures in our DFT code, with a search for lower electronic states (95 atoms): 660 s on 16 vCPUs (Intel Xeon).", "RPBE single points on 4 structures in our DFT code, with a search for lower electronic states (95 atoms): 913 s on 16 vCPUs (Intel Xeon).", "HSE06-D3(BJ) single points on 4 structures in our DFT code, with a search for lower electronic states (95 atoms): 4,713 s on 16 vCPUs (AMD EPYC).", "ωB97M-V single points on 4 structures in our DFT code, with a search for lower electronic states (95 atoms): 317 s on one H100.", "r²SCAN+rVV10 single points on 4 structures in our DFT code, with a search for lower electronic states (95 atoms): 2,216 s on 32 vCPUs (AMD EPYC 9755).", "r²SCAN+rVV10 force constants by finite differences in our DFT code, 5 runs (90 to 95 atoms): 658 to 2,864 s each on 16 vCPUs (AMD EPYC, Intel Xeon, Intel Xeon 6975P-C).", "r²SCAN+rVV10 force constants by finite differences in our DFT code, 2 runs (2 to 5 atoms): 21 to 65 s each on 8 vCPUs (AMD EPYC).", "single points of a molecule or a capped cluster in HSE06-D3(BJ), ωB97M-V, r²SCAN+rVV10, in a triple-zeta basis, in our DFT code, 7 runs (2 to 19 atoms): 5 to 60 s each on 8 vCPUs (AMD EPYC, Intel Xeon).", "CCSD(T) of a molecule or a capped cluster in a triple-zeta basis, with MP2 in a quadruple-zeta one, in our DFT code (14 atoms): 63 s on 16 vCPUs (AMD EPYC).", "CCSD(T) of a molecule or a capped cluster in a triple-zeta basis, with MP2 in a quadruple-zeta one, in our DFT code, 2 runs (2 to 5 atoms): 6 to 10 s each on 8 vCPUs (AMD EPYC, Intel Xeon).", "CCSD(T) of a molecule or a capped cluster in a triple-zeta basis, with MP2 in a quadruple-zeta one, in our DFT code, 4 runs (17 to 19 atoms): 59 to 106 s each on 32 vCPUs (AMD EPYC, Intel Xeon)."]}